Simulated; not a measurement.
{"formula": "Hf3Ti", "space_group": "Pmm2", "property": "electric field gradients and quadrupole couplings", "method": {"name": "r²SCAN", "program": "dft", "known_error": "In our tests on 74 crystals, 83 quadrupole couplings of various elements lay typically 10% from the measured ones, and within 25% four times in five, though small ones can be far off."}, "notes": ["The gradients are for atoms at rest. Vzz is the tensor's principal value of largest size. A coupling is the size of eQVzz/h, for the isotope's tabulated quadrupole moment Q (Stone, IAEA, INDC(NDS)-0833, 2021). A site's number counts its element's sites in the structure's order.", "Spin–orbit coupling is left out, which can move the gradients at and beside Hf. In our tests it moved some heavy elements' by next to nothing, and Bi's in Bi₂Se₃ by over half."], "caution": "Some of these results are doubtful; see the notes after them.", "structure": {"cell": {"a": 3.15, "b": 4.944, "c": 5.433}, "sites": [["Hf", "1a", 0, 0, 0], ["Hf", "1b", 0, 0.5, 0.3417], ["Hf", "1c", 0.5, 0, 0.5102], ["Ti", "1d", 0.5, 0.5, 0.8376]], "relaxed_in": "r²SCAN", "starting_structure": "a calculated one from the Alexandria database"}, "values": {"sites": {"Hf1": {"Vzz_1e21_V_per_m2": 8.09, "asymmetry": 0.23, "isotope": "177Hf", "quadrupole_coupling_size_MHz": 660, "highest_NQR_line_MHz": 141}, "Hf2": {"Vzz_1e21_V_per_m2": 11.1, "asymmetry": 0.04, "isotope": "177Hf", "quadrupole_coupling_size_MHz": 901, "highest_NQR_line_MHz": 193}, "Hf3": {"Vzz_1e21_V_per_m2": 10.6, "asymmetry": 0.08, "isotope": "177Hf", "quadrupole_coupling_size_MHz": 861, "highest_NQR_line_MHz": 184}, "Ti": {"Vzz_1e21_V_per_m2": 1.42, "asymmetry": 0.27, "Vzz_axis": "along b", "isotope": "49Ti", "quadrupole_coupling_size_MHz": 8.47, "highest_NQR_line_MHz": 1.8}}}, "ground_state": {"method": "r²SCAN", "program": "dft", "energy_above_hull_meV_per_atom": 43, "magnetic_order": "none"}, "notes_on_the_results": {"notes": ["At Hf1, Hf2 and Hf3, a coarser mesh of k-points may change the gradient by up to a quarter, or by 0.04 × 10²¹ V/m² where it is small.", "The remaining notes are on the crystal's structure and ground state.", "Another structure of this formula, one from OQMD in space group P6_3/mmc, lies 11 meV per atom below the crystal."]}, "run_times": {"this_property": ["r²SCAN single point with electric field gradients, 2 runs (4 atoms): 25 s (4,560 k-points) and 81 s (11,700 k-points) on 16 vCPUs (Intel Xeon)."]}}